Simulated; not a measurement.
{"formula": "K3As", "space_group": "P6_3/mmc", "property": "phonon spectrum", "method": {"name": "harmonic phonons by finite displacements in r²SCAN+rVV10", "program": "Our DFT code for the forces and phonopy 4.13 for the interpolation, with our own scripts for the force constants and sums", "known_error": "In our tests of r²SCAN, 11 of 136 crystals with a measured structure had an imaginary mode, and in 7 crystals whose lowest mode was at 20i to 73i cm⁻¹, VASP's lay within 9 cm⁻¹ of it."}, "notes": ["The LO–TO splitting is from Born charges and ε∞ found by perturbation theory in our DFT code with r²SCAN.", "The optical frequencies at Γ are without the shift of the longitudinal modes.", "The zone's boundary is listed only where a wave doubles the cell.", "A negative frequency is an imaginary one."], "caution": "Some of these results are doubtful; see the notes after them.", "structure": {"cell": {"a": 5.748, "c": 10.164}, "sites": [["K", "2b", 0, 0, 0.25], ["K", "4f", "1/3", "2/3", 0.5816], ["As", "2c", "1/3", "2/3", 0.25]], "relaxed_in": "r²SCAN+rVV10", "starting_structure": "a measured one from the Crystallography Open Database"}, "values": {"has_imaginary_modes": true, "most_imaginary_frequency_cm-1": -20, "most_imaginary_at": "K", "highest_frequency_cm-1": 159, "optical_frequencies_at_gamma_cm-1": [48, 48, 59, 62, 62, 62, 89, 89, 94, 94, 98, 103, 103, 116, 117, 138, 144, 147, 147, 147, 147], "highest_longitudinal_frequency_at_gamma_cm-1": 159, "frequencies_at_zone_boundary_cm-1": {"M": [21, 23, 47, 50, 50, 56, 60, 69, 70, 88, 92, 102, 106, 108, 110, 111, 115, 122, 124, 135, 146, 147, 152, 156], "A": [26, 26, 26, 26, 54, 54, 78, 78, 78, 78, 84, 84, 100, 100, 100, 100, 113, 113, 147, 147, 147, 147, 153, 153], "L": [30, 30, 48, 48, 63, 63, 64, 64, 75, 75, 93, 93, 104, 104, 107, 107, 116, 116, 131, 131, 149, 149, 156, 156]}, "dispersion_cm-1": {"(ζ, 0, 0)": {"ζ = 0": [0, 0, 0, 48, 48, 59, 62, 62, 62, 89, 94, 94, 98, 103, 103, 110, 117, 117, 138, 144, 147, 147, 147, 159], "ζ = 1/8*": [14, 15, 31, 47, 49, 56, 57, 60, 69, 86, 95, 95, 96, 102, 104, 114, 116, 118, 137, 139, 147, 148, 151, 159], "ζ = 1/4*": [23, 30, 33, 49, 52, 56, 60, 68, 73, 80, 87, 94, 99, 105, 110, 114, 116, 119, 128, 139, 147, 150, 154, 156], "ζ = 3/8*": [17, 32, 42, 46, 52, 54, 64, 72, 74, 81, 93, 97, 101, 106, 112, 114, 116, 121, 122, 137, 147, 149, 151, 156], "ζ = 1/2": [21, 23, 47, 50, 50, 56, 60, 69, 70, 88, 92, 102, 106, 108, 110, 111, 115, 122, 124, 135, 146, 147, 152, 156]}, "(ζ, ζ, 0)": {"ζ = 0": [0, 0, 0, 48, 48, 59, 62, 62, 62, 89, 94, 94, 98, 103, 103, 110, 117, 117, 138, 144, 147, 147, 147, 159], "ζ = 1/6*": [29, 31, 36, 37, 58, 64, 64, 65, 72, 80, 88, 94, 96, 101, 113, 115, 118, 120, 128, 133, 149, 150, 154, 154], "ζ = 1/4*": [9, 33, 38, 53, 56, 65, 67, 69, 73, 88, 91, 92, 94, 104, 114, 117, 121, 121, 122, 130, 147, 149, 153, 155], "ζ = 1/3": [-20, 42, 43, 43, 61, 61, 64, 73, 89, 89, 91, 91, 97, 100, 116, 116, 122, 124, 126, 126, 144, 144, 154, 154], "ζ = 1/2": [21, 23, 47, 50, 50, 56, 60, 69, 70, 88, 92, 102, 106, 108, 110, 111, 115, 122, 124, 135, 146, 147, 152, 156]}, "(0, 0, ζ)": {"ζ = 0": [0, 0, 0, 48, 48, 62, 62, 62, 70, 89, 89, 94, 94, 98, 103, 103, 117, 138, 143, 144, 147, 147, 147, 147], "ζ = 1/8*": [7, 7, 16, 45, 45, 62, 64, 64, 71, 88, 88, 95, 95, 99, 103, 103, 113, 134, 146, 146, 147, 147, 147, 147], "ζ = 1/4*": [13, 13, 32, 40, 40, 61, 69, 69, 73, 85, 85, 97, 97, 101, 102, 102, 106, 127, 147, 147, 147, 147, 149, 150], "ζ = 3/8*": [20, 20, 33, 33, 45, 59, 73, 73, 77, 82, 82, 93, 99, 99, 101, 101, 107, 120, 147, 147, 147, 147, 152, 152], "ζ = 1/2": [26, 26, 26, 26, 54, 54, 78, 78, 78, 78, 84, 84, 100, 100, 100, 100, 113, 113, 147, 147, 147, 147, 153, 153]}}, "density_of_states": {"bin_width_cm-1": 10, "percent_of_modes": [0, 1, 4, 5, 5, 7, 11, 6, 6, 10, 10, 8, 6, 6, 8, 9], "percent_imaginary": 0.2}, "mean_frequency_cm-1": null, "zero_point_energy_meV_per_atom": null, "vibrational_entropy_J_per_K_mol_atoms": null, "isochoric_heat_capacity_J_per_K_mol_atoms": null}, "ground_state": {"method": "r²SCAN+rVV10", "program": "our DFT code", "energy_above_hull_meV_per_atom": 0, "magnetic_order": "none"}, "notes_on_the_results": {"notes": ["The force constants are from frozen waves at 4 distinct wavevectors, on a superlattice that is at least 11 Å across. One more wave was calculated, where the interpolation was imaginary.", "There are imaginary modes at 1 of the 5 wavevectors that were calculated. The lowest calculated mode is 20i cm⁻¹ at K. It has 100% of its kinetic energy on K. K moves furthest. So the crystal would probably distort at 0 K, unless zero-point motion prevents it. Heat can make such a structure stable, which harmonic phonons can't show.", "The sums over the modes don't count as values, since they need every mode to be real. With every imaginary mode, which is 0.2% of all, taken as a real one of the same size, the sums over the zone give a mean frequency of 94 cm⁻¹, a zero-point energy of 17.5 meV per atom, and at 298 K an entropy of 47.7 and a heat capacity of 24.4 J/(K·mol of atoms).", "The dispersion's lines are in the reciprocal axes of the conventional cell, and run from Γ up to the wave that doubles the primitive cell. A point with * is interpolated, which is least sure for the lowest branches, and can make a real mode imaginary. At ζ = 0 the longitudinal modes have their shift for that direction. Here the interpolation may well make the lowest modes too soft.", "The remaining notes are on the crystal's structure and ground state.", "At its size, the gap in r²SCAN+rVV10 is typically 20 to 40% too narrow, by our tests, and can be under half the real one."]}, "run_times": {"this_property": ["Our DFT code, r²SCAN+rVV10 single point, 2 runs (8 atoms): 17 s (256 k-points) and 17 s (300 k-points) on 4 vCPUs (AMD EPYC).", "Our DFT code, r²SCAN+rVV10 single point, 20 runs: from 18 s (8 atoms, 256 k-points) to 62 s (24 atoms, 100 k-points) on 16 vCPUs (AMD EPYC), summing to 11 min.", "Our DFT code, r²SCAN DFPT permittivity and Born charges with their ground state (8 atoms, 196 k-points, 405-point k-mesh for the density and further k-points of its own for the field's response): 65 s on 16 vCPUs (AMD EPYC).", "phonopy, phonon spectrum and thermal properties from given force constants (8 atoms): 2 s on 4 vCPUs (AMD EPYC).", "phonopy, phonon density of states from given force constants (8 atoms): 2 s on 4 vCPUs (AMD EPYC).", "phonopy, phonon dispersion from given force constants (8 atoms): 2 s on 4 vCPUs (AMD EPYC).", "Together these used 3.4 vCPU-hours."]}}